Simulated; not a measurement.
{"formula": "Sc2Ge2O7", "space_group": "Fd-3m", "property": "elastic stiffness", "method": {"name": "r²SCAN, from the stresses under strains of about 1% with the atoms relaxed, at 0 K", "program": "dft", "known_error": "In our tests of r²SCAN on semiconductors and insulators without moments, the bulk modulus was typically 6% from the measured one (167 crystals), and the shear modulus 4%, mostly too high (57)."}, "notes": ["The constants are the independent ones, in Voigt's notation.", "The first three moduli are a polycrystal's, as Hill's means of Reuss's and Voigt's bounds, and they give the sound speeds and the Debye temperature. The hydrostatic bulk modulus is a single crystal's, in the limit of zero pressure. The minimum conductivity is Cahill's estimate of what vibrations alone would carry in the same solid fully disordered, at high temperature, and isn't the crystal's.", "An elastically stable crystal can still have unstable vibrations.", "The remaining notes are on the crystal's structure and ground state.", "The gap in r²SCAN is typically 20 to 30% too narrow, by our tests."], "values": {"bulk_modulus_GPa": 235, "shear_modulus_GPa": 137, "young_modulus_GPa": 344, "poisson_ratio": 0.26, "elastically_stable": true, "elastic_constants_GPa": {"C11": 466, "C12": 119, "C44": 117}, "density_g_per_cm3": 5.2, "hydrostatic_bulk_modulus_GPa": 235, "bulk_modulus_bounds_GPa": [235, 235], "shear_modulus_bounds_GPa": [134, 139], "universal_anisotropy_index": 0.19, "bulk_over_shear_modulus": 1.72, "young_moduli_along_x_y_z_GPa": [417, 417, 417], "linear_compressibilities_along_x_y_z_per_TPa": [1.42, 1.42, 1.42], "longitudinal_sound_speed_km_per_s": 8.95, "transverse_sound_speed_km_per_s": 5.13, "mean_sound_speed_km_per_s": 5.7, "debye_temperature_K": 785, "minimum_lattice_thermal_conductivity_W_per_m_K": 2.3}, "structure": {"origin_choice": 2, "cell": {"a": 9.607}, "sites": [["Sc", "16c", 0, 0, 0], ["Ge", "16d", 0.5, 0.5, 0.5], ["O", "8a", 0.125, 0.125, 0.125], ["O", "48f", 0.4181, 0.125, 0.125]], "relaxed_in": "r²SCAN", "starting_structure": "a calculated one from the Materials Project"}, "ground_state": {"method": "r²SCAN", "program": "dft", "energy_above_hull_meV_per_atom": 0, "magnetic_order": "none"}, "run_times": {"this_property": ["r²SCAN relaxation in a fixed cell for the elastic constants, 2 runs (22 atoms, 5×5×5 k-mesh, 4 steps): 9 to 41 s each on 16 vCPUs."]}}